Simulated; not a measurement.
{"formula": "MgRuB4", "space_group": "Pbam", "property": "plasma frequency and Fermi velocity", "method": {"name": "r²SCAN", "program": "The DFT code and BoltzTraP2 26.3.1", "known_error": "In our tests on 28 metals, its plasma frequencies missed the measured ones by 13% in the median and were mostly too high, most of all in the magnets Fe and FeSn, at 1.7 and 2.6 times the measured."}, "notes": ["BoltzTraP2 interpolated the bands from 420 irreducible k-points. The sums over the Fermi surface are at 300 K, without spin–orbit coupling. The plasma frequency is Drude's, unscreened. All electrons are taken to have one mean free path λ, which isn't calculated. Correlations that make electrons heavier are left out."], "structure": {"cell": {"a": 5.847, "b": 11.209, "c": 3.424}, "sites": [["Mg", "4g", 0.1272, 0.1503, 0], ["Ru", "4g", 0.1403, 0.4109, 0], ["B", "4h", 0.0187, 0.6958, 0.5], ["B", "4h", 0.1148, 0.5501, 0.5], ["B", "4h", 0.1326, 0.9712, 0.5], ["B", "4h", 0.2052, 0.8141, 0.5]], "relaxed_in": "r²SCAN", "starting_structure": "a calculated one from the Open Quantum Materials Database"}, "values": {"plasma_frequency_eV": 3.23, "rms_fermi_velocity_1e5_m_per_s": 3.66, "resistivity_times_mean_free_path_1e-16_ohm_m2": 18.3, "lowest_plasma_frequency_eV": 2.01, "highest_plasma_frequency_eV": 4.47, "resistivity_times_mean_free_path_along_best_axis_1e-16_ohm_m2": 9.41, "resistivity_times_mean_free_path_along_worst_axis_1e-16_ohm_m2": 46.6}, "ground_state": {"method": "r²SCAN", "program": "dft", "energy_above_hull_meV_per_atom": 38, "magnetic_order": "none"}, "notes_on_the_results": {"notes": ["The plasma frequency is 4.47 eV along c, 2.70 along a and 2.01 along b, with a root mean square of 3.23. On their own k-mesh, these sums have 0.28 states per eV and atom at the Fermi level.", "The resistivity times λ is 9.41 × 10⁻¹⁶ Ω m² along c, 27.7 along a and 46.6 along b, with a harmonic mean of 18.3."]}, "run_times": {"this_property": ["r²SCAN single point with band energies, 5 runs (24 atoms, 216 k-points): from 10 s (bands at 70 k-points) to 31 s (bands at 320 k-points) on 16 vCPUs (AMD EPYC), summing to 1.7 min.", "BoltzTraP2, band interpolation and Boltzmann transport, 3 runs (24 atoms): from 3 s (6 bands, 70 irreducible k-points) to 3 s (6 bands, 420 irreducible k-points) on 4 vCPUs (AMD EPYC), summing to 9 s.", "Together these used 28 vCPU-minutes."]}}